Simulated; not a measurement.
{"formula": "Tl3AlS3", "space_group": "P2_1/c", "property": "electric field gradients and quadrupole couplings", "method": {"name": "r²SCAN+rVV10", "program": "dft", "known_error": "In our tests on 74 crystals, 83 quadrupole couplings of various elements lay typically 10% from the measured ones, and within 25% four times in five, though small ones can be far off."}, "notes": ["The gradients are for atoms at rest. Vzz is the tensor's principal value of largest size. A coupling is the size of eQVzz/h, for the isotope's tabulated quadrupole moment Q (Stone, IAEA, INDC(NDS)-0833, 2021). A site's number counts its element's sites in the structure's order.", "Spin–orbit coupling is left out, which can move the gradients at and beside Tl. In our tests it moved some heavy elements' by next to nothing, and Bi's in Bi₂Se₃ by over half.", "We haven't compared a gradient at Tl1, Tl2 and Tl3 with measurement, so the known error doesn't cover it.", "The remaining notes are on the crystal's structure and ground state.", "The gap in r²SCAN+rVV10 is typically 20 to 30% too narrow, by our tests.", "With spin–orbit coupling a gap in r²SCAN+rVV10 is usually too narrow, so it needn't be nearer the real one than the gap without."], "caution": "Some of these results are doubtful; see the notes after them.", "values": {"sites": {"Tl1": {"Vzz_1e21_V_per_m2": -3.34, "asymmetry": 0.95}, "Tl2": {"Vzz_1e21_V_per_m2": -10.6, "asymmetry": 0.38}, "Tl3": {"Vzz_1e21_V_per_m2": 16.0, "asymmetry": 0.56}, "Al": {"Vzz_1e21_V_per_m2": -1.4, "asymmetry": 0.83, "Vzz_axis": "towards a neighbouring S", "isotope": "27Al", "quadrupole_coupling_size_MHz": 4.96, "highest_NQR_line_MHz": 1.35}, "S1": {"Vzz_1e21_V_per_m2": -4.03, "asymmetry": 0.45, "isotope": "33S", "quadrupole_coupling_size_MHz": 6.76, "highest_NQR_line_MHz": 3.49}, "S2": {"Vzz_1e21_V_per_m2": 3.02, "asymmetry": 0.62, "isotope": "33S", "quadrupole_coupling_size_MHz": 5.07, "highest_NQR_line_MHz": 2.69}, "S3": {"Vzz_1e21_V_per_m2": 2.72, "asymmetry": 0.23, "isotope": "33S", "quadrupole_coupling_size_MHz": 4.56, "highest_NQR_line_MHz": 2.3}}}, "structure": {"cell": {"a": 7.471, "b": 12.855, "c": 9.724, "beta": 126.97}, "sites": [["Tl", "4e", 0.0748, 0.1688, 0.4232], ["Tl", "4e", 0.3926, 0.5916, 0.129], ["Tl", "4e", 0.4272, 0.6476, 0.5227], ["Al", "4e", 0.0771, 0.5514, 0.6642], ["S", "4e", 0.0991, 0.1186, 0.1046], ["S", "4e", 0.1148, 0.0586, 0.7299], ["S", "4e", 0.4249, 0.6186, 0.8333]], "relaxed_in": "r²SCAN+rVV10", "starting_structure": "a calculated one from the Alexandria database"}, "ground_state": {"method": "r²SCAN+rVV10", "program": "dft", "energy_above_hull_meV_per_atom": 22, "magnetic_order": "none"}, "notes_on_the_results": {"notes": ["By Löwdin's projections, Al's p orbital along the axis of Vzz holds 0.58 electrons, and the two across it 0.54 each on average. These counts move charge from anions to cations, so they compare only between sites with like neighbours, and to about 0.03 electron. In our tests an imbalance of under 0.2 electron followed the gradient poorly.", "Where the asymmetry is near 1, Vzz's sign and axis say little."]}, "run_times": {"this_property": ["r²SCAN+rVV10 single point with electric field gradients (28 atoms, 60 k-points): 20 s on 16 vCPUs (Intel Xeon).", "r²SCAN+rVV10 single point (28 atoms, 60 k-points): 53 s on 16 vCPUs (Intel Xeon).", "Together these used 19 vCPU-minutes."]}}